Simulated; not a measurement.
{"formula": "Ti4Mo3Pt", "space_group": "Pmmm", "property": "relaxed structure and formation energy", "method": {"name": "r²SCAN", "program": "dft", "known_error": "On alloys and other crystals with few anions or none in our tests, it missed measured formation enthalpies by 0.05 eV per atom and volumes by 1.5% on average. Its competing phases and elements may have used any of our builds. Put on one zero, their energies agreed within 0.13 meV per atom in nine of ten, but about one magnetic run in fifty ended in another state."}, "notes": ["A learned potential took the relaxation's first steps, and DFT finished it. No distortion of lower symmetry was looked for, except any that an order of spins or orbitals brings, so the crystal may be unstable against one.", "The values with spin–orbit coupling rest on a further run, with no atom moved. All the others leave it out.", "The hull is built from a list of measured and predicted phases of these elements, in the same method. Most of those were relaxed by a learned potential and then loosely by DFT, which in a few left the potential's cell as it was.", "In our tests the cohesive energies of 22 transition metals missed by 0.4 eV per atom on average, and a compound carries its elements' errors in proportion.", "The states at the Fermi level are averaged over about 0.1 eV.", "A label such as Ti1 counts that element's sites, in the structure's order.", "The formation energy is relative to ω-Ti (lower in r²SCAN than its usual form), bcc Mo and fcc Pt.", "Our list of phases has no other structure of this formula, so none was compared."], "values": {"formation_energy_eV_per_atom": -0.354, "energy_above_hull_meV_per_atom": 67, "cohesive_energy_eV_per_atom": 5.52, "band_gap_eV": 0.0, "states_at_fermi_level_per_eV_per_atom": 1.02, "unenhanced_sommerfeld_coefficient_mJ_per_K2_per_mol_of_atoms": 2.4, "density_g_per_cm3": 8.98, "volume_Å3_per_atom": 15.58, "magnetic_order": "none", "formation_energy_with_spin_orbit_eV_per_atom": -0.354, "band_gap_with_spin_orbit_eV": 0.0, "states_at_fermi_level_with_spin_orbit_per_eV_per_atom": 1.0, "dimensions_of_bonding": 3, "is_polar": false, "nearest_neighbours_Å": {"Ti–Mo": 2.68, "Ti–Pt": 2.72}, "neighbours": {"Ti1": "8 Mo (4 at 2.72 and 4 at 2.75 Å) and 6 Ti (4 at 3.12 and 2 at 3.17 Å)", "Ti2": "4 Mo at 2.69 Å, 4 Pt at 2.75 Å and 6 Ti (4 at 3.15 and 2 at 3.17 Å)", "Ti3": "6 Mo (2 at 2.68 and 4 at 2.75 Å), 2 Pt at 2.72 Å and 6 Ti (2 at 3.12, 2 at 3.15 and 2 at 3.17 Å)", "Mo1": "8 Ti (4 at 2.68 and 4 at 2.75 Å) and 6 Mo (4 at 3.15 and 2 at 3.17 Å)", "Mo2": "8 Ti (2 at 2.69, 2 at 2.72 and 4 at 2.75 Å), 2 Pt at 3.12 Å and 4 Mo (2 at 3.15 and 2 at 3.17 Å)", "Pt": "8 Ti (4 at 2.72 and 4 at 2.75 Å), 4 Mo at 3.12 Å and 2 Pt at 3.17 Å"}, "lowest_mixture_of_other_formulas": [{"formula": "TiMo2", "space_group": "I4/mmm", "share_of_atoms": 0.5, "formation_energy_eV_per_atom": -0.147, "structure_is_from": "OQMD"}, {"formula": "Ti3Pt", "space_group": "Pm-3n", "share_of_atoms": 0.333, "formation_energy_eV_per_atom": -0.694, "structure_is_from": "the Materials Project"}, {"formula": "Ti2MoPt", "space_group": "Fm-3m", "share_of_atoms": 0.167, "formation_energy_eV_per_atom": -0.699, "structure_is_from": "the Materials Project"}], "energy_above_that_mixture_meV_per_atom": 67}, "structure": {"cell": {"a": 3.168, "b": 4.491, "c": 8.76}, "sites": [["Ti", "1a", 0, 0, 0], ["Ti", "1c", 0, 0, 0.5], ["Ti", "2r", 0, 0.5, 0.2474], ["Mo", "1f", 0.5, 0.5, 0], ["Mo", "2s", 0.5, 0, 0.252], ["Pt", "1h", 0.5, 0.5, 0.5]], "relaxed_in": "r²SCAN", "before_relaxation": {"source": "a calculated one from the Alexandria database", "space_group": "Pmmm", "cell": {"a": 3.18, "b": 4.502, "c": 8.796}, "sites": [["Ti", "1a", 0, 0, 0], ["Ti", "1c", 0, 0, 0.5], ["Ti", "2r", 0, 0.5, 0.2471], ["Mo", "1f", 0.5, 0.5, 0], ["Mo", "2s", 0.5, 0, 0.2521], ["Pt", "1h", 0.5, 0.5, 0.5]]}}, "notes_on_the_results": {"notes": ["No lower state came from starting with parallel or opposed spins."]}, "run_times": {"relaxation_and_ground_state": ["The learned potential PET-MAD, first guess at the structure, which DFT may not use (8 atoms): 14 s on 4 vCPUs (AMD EPYC).", "r²SCAN single point, 19 runs (8 atoms): from 9 s (256 k-points, light settings) to 25 s (252 k-points, spin-polarised, light settings) on 4 vCPUs (AMD EPYC), summing to 5.5 min.", "r²SCAN single point, 4 runs (16 atoms, spin-polarised, light settings): from 13 s to 17 s (both of those: 120 k-points) on 16 vCPUs (AMD EPYC), summing to 61 s.", "r²SCAN relaxation, 2 runs (8 atoms): 10 s (288 k-points, 6 steps) and 13 s (704 k-points, 4 steps) on 16 vCPUs (AMD EPYC).", "r²SCAN single point with band energies (8 atoms, 378 k-points, bands at 318 k-points): 12 s on 16 vCPUs (AMD EPYC).", "r²SCAN single point with density of states (8 atoms, 180 k-points, 1,440-point k-mesh for the density of states): 10 s on 16 vCPUs (AMD EPYC).", "r²SCAN+SOC single point with density of states (8 atoms, 180 k-points, 1,440-point k-mesh for the density of states): 26 s on 16 vCPUs (AMD EPYC).", "Together these used 58 vCPU-minutes."]}}